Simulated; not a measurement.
{"formula": "Ag2CdO4", "space_group": "I4_1/a", "property": "point defect", "of": {"defect": "Eu on Cd's site"}, "method": {"name": "r²SCAN supercell at one k-point, searched from several starting structures in PBEsol, relaxed in VASP, given its energies by single points in our DFT code, corrected for its size, and set against HSE06's band edges", "program": "VASP 6.6.1 for the supercells' structures, with our DFT code for their energies, our DFT code for the band edges and the permittivity, and pydefect 0.10.1 for the correction", "known_error": "Levels of a 4f shell weren't checked against measurement, but in r²SCAN Eu's lay 1.1 and 2.9 eV nearer the valence band, in two crystals, than an empirical model of spectra puts them; formation energies were 0.5 eV off for Schottky and Frenkel pairs, nearly all in halides, and a like calculation of neutral oxygen vacancies was 0.8 eV off. All those tests but the oxygen vacancies' had VASP's energies for the supercells, and not our DFT code's. The cells weren't relaxed again in our DFT code, which would usually change the energies only slightly."}, "notes": ["Charges from +3 to −1 were calculated, in a supercell of 70 atoms whose images lie 10.0 Å apart. There, at one mean-value k-point, away from Γ, VASP relaxed 17 defect structures with PBEsol, and then, with r²SCAN, the best at each charge that the defect held. A relaxation stops, often at its first step in the second functional, once it is predicted to gain under 4 meV more in the first or 8 meV in the second, and that gain is counted. One that runs out of steps may have up to 50 meV left. The size correction (after Kumagai and Oba) uses a static permittivity of 11.9 to 16.8 by axis.", "Where Eu has a partly filled d or f shell, its levels are less sure, since r²SCAN misplaces such a shell. Spin–orbit coupling is left out, though it is strong in the f shell of Eu.", "Each charge's spin was set by Hund's rule. Only the nearest neighbours are listed, so longer bonds may be left out.", "The remaining notes are on the crystal's structure and ground state.", "The gap of an oxide of Zn, Cd, In or tetravalent Sn in r²SCAN is often half the real one."], "caution": "Some of these results are doubtful; see the notes after them.", "values": {"host_band_gap_eV": 2.15, "stable_charges": [1, 0], "further_charges_may_be_stable": true, "transition_levels": [{"charges": "+1/0", "above_valence_band_eV": null, "below_conduction_band_eV": null}], "formation_energy_with_fermi_level_at_valence_band_top_eV": {"+1": -1.8, "0": null}, "formation_energy_with_fermi_level_in_mid_gap_eV": -0.72, "growth_for_these_energies": {"chemical_potentials_from_elements_at_0_K_eV": {"Eu": -7.89, "Cd": -2.38}, "in_equilibrium_with": ["solid AgO from the Materials Project", "solid CdO from the Materials Project", "solid EuAg₂O₄ (structure by analogy)"]}, "unpaired_electrons": {"+1": 6}}, "structure": {"origin_choice": 2, "cell": {"a": 5.874, "c": 10.033}, "sites": [["Ag", "8c", 0, 0, 0], ["Cd", "4b", 0, 0.25, 0.625], ["O", "16f", 0.1541, 0.0503, 0.8245]], "relaxed_in": "r²SCAN", "starting_structure": "a guess, made by putting other elements into another crystal's structure, and relaxing or resizing it with learned potentials"}, "ground_state": {"method": "r²SCAN", "program": "our DFT code", "energy_above_hull_meV_per_atom": 0, "magnetic_order": "none"}, "notes_on_the_results": {"notes": ["Aligned by the mean electrostatic potential, HSE06's valence-band top lies 0.87 eV below r²SCAN's, and its conduction-band bottom 0.21 eV above r²SCAN's, whose gap is 1.08 eV with the supercell's settings. Unless it is said below, a deep level stays put while those edges move, so its depth changes by that edge's shift.", "The formation energies and levels are from single points in our DFT code with r²SCAN, at the same k-point, on the structures that VASP relaxed: the perfect cell's and the defect's at a charge of +1. The elements' energies are our DFT code's too, as the chemical potentials are. The structures, the spins, the orbitals that decide which states count and the band masses are VASP's. So are r²SCAN's own gap and band edges above. Any other structure's energy is VASP's, plus the two codes' difference at the nearest of those charges.", "The level (+1/0) isn't given: a further electron may well be held like the one before it, but this method can't show how deeply. It isn't known whether the defect can turn negative.", "At a charge of +1, with six unpaired electrons and 97% of the atoms' spin on one Eu, it has 8 O at 2.40 to 2.49 Å, where Cd had 8 O at 2.40 to 2.49 Å.", "By these energies the crystal can't form from O₂ at 1000 K and 1 bar (−1.10 eV for O), so the growth that needs the least of that gas is taken, whether or not it is the best.", "These further numbers aren't settled. A state at a charge of 0 isn't counted, since some of the charge is in a band. If it is counted, then by r²SCAN's own states, at +2, +1, 0 and −1, (+1/0) lies 11.03 eV inside the conduction band. A level so far inside a band says little of the defect, since one of its two states is then far from the lowest at its charge. A carrier in a wide orbital is counted from its band edge there, and moves with it from r²SCAN to HSE06. The energy of so spread an electron depends on the cell. At its one k-point, the perfect crystal's lowest empty level lies 0.15 eV above the conduction-band bottom. The energy of so spread a hole depends on the cell. At its one k-point, the perfect crystal's highest filled level lies 0.04 eV below the valence-band top.", "These numbers aren't settled, and are only for information. With the Fermi level at the valence-band top, the formation energy came out at 0.17 eV or less at a charge of 0. A bound isn't a run's energy, but that of the next charge with a weakly bound carrier added.", "With the Fermi level less than 1.80 eV above the valence-band top its energy is below zero, so it would form until it had pushed the Fermi level back."]}, "run_times": {"this_property": ["Our DFT code, r²SCAN single point, 3 runs: from 5 s (14 atoms, 4×4×4 k-mesh) to 82 s (70 atoms, 1 k-point, spin-polarised, charged cell) on 4 vCPUs, summing to 1.9 min.", "Our DFT code, HSE06 single point with band energies (14 atoms, 5×5×5 k-mesh, bands at 2 k-points): 81 s on 16 vCPUs (AMD EPYC).", "Our DFT code, r²SCAN single point with band energies (14 atoms, 5×5×5 k-mesh, bands at 4 k-points): 9 s on 4 vCPUs (AMD EPYC).", "Our DFT code, r²SCAN DFPT Γ-point phonons, permittivity and Born charges with their ground state (14 atoms, 128 k-points, further k-points of its own for the field's response): 59 s on 16 vCPUs (AMD EPYC).", "pydefect, finite-size charge corrections, 18 runs: 2 to 4 s each on 4 vCPUs, summing to 43 s.", "Its runs, timed or not, include those on the perfect crystal, and any on an element, but not those behind its hull of competing phases."]}}